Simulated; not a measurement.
{"formula": "Li3Sm2TmSe6", "space_group": "C2/m", "property": "band gap", "method": {"name": "HSE06, without phonons or spin–orbit coupling", "program": "our DFT code", "known_error": "In our tests on six semiconductors with 4f electrons in the core, HSE06's gap was narrower than the measured one, mostly an edge of absorption, by 0.35 eV on average and by up to 0.6."}, "notes": ["Real 4f levels can lie within the gap, and absorb light below it.", "Coordinates of k are in the reciprocal axes of the conventional cell.", "The remaining notes are on the crystal's structure and ground state.", "Sm and Tm are calculated as trivalent, with their 4f electrons held in the core, so those moments and levels are left out. Their PAW files are pslibrary's, regenerated with an added f projector that was set by agreement with VASP.", "Sm's empty 4f level may really lie below the conduction band, and narrow the gap. Tm's empty 4f level may really lie below the conduction band, and narrow the gap."], "values": {"band_gap_eV": 2.28, "gap_type": "indirect", "valence_top_at": "Γ", "conduction_bottom_at": "zone-boundary point k = (0, 1, 0)", "least_direct_gap_eV": 2.84, "least_direct_gap_at": "zone-boundary point k = (0.5, 0.5, −0.5)"}, "structure": {"cell": {"a": 7.095, "b": 12.293, "c": 6.918, "beta": 109.93}, "sites": [["Li", "2a", 0, 0, 0], ["Li", "4g", 0, 0.3367, 0], ["Sm", "4h", 0, 0.1669, 0.5], ["Tm", "2d", 0, 0.5, 0.5], ["Se", "4i", 0.259, 0, 0.7517], ["Se", "8j", 0.2466, 0.3377, 0.7535]], "relaxed_in": "r²SCAN", "starting_structure": "a calculated one from the Alexandria database"}, "ground_state": {"method": "r²SCAN", "program": "our DFT code", "energy_above_hull_meV_per_atom": 3, "band_gap_eV": 1.89, "magnetic_order_without_4f_moments": "none"}, "run_times": {"this_property": ["Our DFT code, HSE06 single point with band energies (12 atoms, 36 k-points, bands at 3 k-points): 2.2 min on 16 vCPUs (Intel Xeon)."]}}